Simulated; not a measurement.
{"formula": "Rb3Sb2Br9", "space_group": "P-3m1", "property": "phonon spectrum", "method": {"name": "harmonic phonons by finite displacements in r²SCAN+rVV10", "program": "Our DFT code for the forces and phonopy 4.13 for the interpolation, with our own scripts for the force constants and sums", "known_error": "In our tests of r²SCAN, 11 of 136 crystals with a measured structure had an imaginary mode, and in 7 crystals whose lowest mode was at 20i to 73i cm⁻¹, VASP's lay within 9 cm⁻¹ of it."}, "notes": ["The force constants are from frozen waves at 4 distinct wavevectors, on a superlattice that is at least 15 Å across.", "The LO–TO splitting is from Born charges and ε∞ found by perturbation theory in our DFT code with r²SCAN.", "The zone's boundary is listed only where a wave doubles the cell.", "The dispersion's lines are in the reciprocal axes of the conventional cell, and run from Γ up to the wave that doubles the primitive cell. A point with * is interpolated, which is least sure for the lowest branches, and can make a real mode imaginary. At ζ = 0 the longitudinal modes have their shift for that direction.", "A negative frequency is an imaginary one.", "The values leave out spin–orbit coupling.", "The remaining notes are on the crystal's structure and ground state.", "A real form can lie above another if it is made at high pressure or temperature. DFT can also misrank two forms, as r²SCAN puts rutile above anatase, and hcp Co above bcc.", "The gap of a halide in r²SCAN+rVV10 is typically 25 to 35% too narrow, by our tests.", "With spin–orbit coupling a gap in r²SCAN+rVV10 is usually too narrow, so it needn't be nearer the real one than the gap without."], "caution": "Some of these results are doubtful; see the notes after them.", "structure": {"cell": {"a": 7.736, "c": 9.597}, "sites": [["Rb", "1a", 0, 0, 0], ["Rb", "2d", "1/3", "2/3", 0.3329], ["Sb", "2d", "1/3", "2/3", 0.8072], ["Br", "3e", 0.5, 0, 0], ["Br", "6i", 0.1658, 0.8342, 0.6582]], "relaxed_in": "r²SCAN+rVV10", "starting_structure": "a calculated one from the Materials Project"}, "values": {"has_imaginary_modes": true, "most_imaginary_frequency_cm-1": -29, "most_imaginary_at": "A", "highest_frequency_cm-1": 216, "optical_frequencies_at_gamma_cm-1": [-18, -18, -18, 11, 11, 20, 22, 34, 34, 35, 35, 36, 36, 36, 37, 47, 48, 48, 69, 72, 72, 72, 72, 74, 74, 75, 80, 91, 91, 110, 135, 135, 157, 178, 178, 181, 183, 183, 215], "frequencies_at_zone_boundary_cm-1": {"A": [-29, -29, -29, 15, 15, 21, 27, 27, 34, 34, 36, 36, 37, 37, 40, 40, 41, 42, 46, 51, 51, 59, 61, 61, 66, 66, 78, 78, 78, 83, 96, 96, 107, 131, 131, 168, 168, 176, 193, 193, 212, 214], "M": [-29, 17, 22, 25, 26, 27, 33, 33, 34, 35, 36, 36, 36, 37, 37, 45, 48, 48, 48, 49, 54, 55, 57, 60, 63, 67, 71, 73, 76, 81, 95, 99, 103, 131, 147, 151, 169, 178, 184, 192, 202, 212], "L": [-18, 14, 21, 23, 24, 25, 31, 32, 33, 34, 35, 35, 35, 36, 38, 40, 48, 50, 51, 51, 52, 56, 64, 66, 67, 71, 72, 73, 74, 77, 91, 98, 105, 135, 139, 153, 177, 179, 180, 184, 197, 213]}, "dispersion_cm-1": {"(ζ, 0, 0)": {"ζ = 0": [-18, -18, -18, 0, 0, 0, 11, 11, 20, 22, 34, 35, 35, 36, 36, 36, 37, 45, 47, 48, 50, 69, 72, 72, 72, 72, 74, 75, 75, 80, 91, 91, 110, 135, 154, 157, 178, 181, 183, 183, 212, 215], "ζ = 1/4*": [-25, 8, 12, 16, 18, 23, 26, 28, 30, 31, 34, 34, 36, 36, 37, 37, 38, 46, 47, 50, 51, 63, 65, 65, 71, 72, 73, 75, 77, 81, 89, 90, 105, 133, 151, 153, 174, 181, 188, 189, 205, 212], "ζ = 1/2": [-29, 17, 22, 25, 26, 27, 33, 33, 34, 35, 36, 36, 36, 37, 37, 45, 48, 48, 48, 49, 54, 55, 57, 60, 63, 67, 71, 73, 76, 81, 95, 99, 103, 131, 147, 151, 169, 178, 184, 192, 202, 212]}, "(ζ, ζ, 0)": {"ζ = 0": [-18, -18, -18, 0, 0, 0, 11, 11, 20, 22, 34, 35, 35, 36, 36, 36, 37, 45, 47, 48, 50, 69, 72, 72, 72, 72, 74, 75, 75, 80, 91, 91, 110, 135, 154, 157, 178, 181, 183, 183, 212, 215], "ζ = 1/3*": [-1, -1, 4, 22, 31, 31, 33, 34, 34, 37, 38, 38, 41, 41, 41, 43, 43, 44, 50, 51, 51, 54, 58, 58, 69, 69, 74, 76, 77, 77, 93, 96, 96, 129, 151, 151, 180, 180, 182, 189, 189, 212], "ζ = 1/2": [-29, 17, 22, 25, 26, 27, 33, 33, 34, 35, 36, 36, 36, 37, 37, 45, 48, 48, 48, 49, 54, 55, 57, 60, 63, 67, 71, 73, 76, 81, 95, 99, 103, 131, 147, 151, 169, 178, 184, 192, 202, 212]}, "(0, 0, ζ)": {"ζ = 0": [-18, -18, -18, 0, 0, 0, 11, 11, 20, 22, 34, 34, 35, 35, 36, 36, 37, 47, 48, 48, 53, 69, 72, 72, 72, 72, 74, 74, 75, 80, 91, 91, 110, 135, 135, 175, 178, 178, 183, 183, 212, 215], "ζ = 1/4*": [-26, -26, -25, 11, 11, 20, 22, 22, 26, 29, 34, 34, 36, 36, 37, 37, 37, 45, 50, 50, 52, 64, 66, 66, 69, 69, 77, 77, 77, 82, 94, 94, 109, 133, 133, 172, 172, 175, 190, 190, 212, 214], "ζ = 1/2": [-29, -29, -29, 15, 15, 21, 27, 27, 34, 34, 36, 36, 37, 37, 40, 40, 41, 42, 46, 51, 51, 59, 61, 61, 66, 66, 78, 78, 78, 83, 96, 96, 107, 131, 131, 168, 168, 176, 193, 193, 212, 214]}}, "density_of_states": {"bin_width_cm-1": 20, "percent_of_modes": [4, 28, 17, 18, 6, 2, 3, 4, 5, 7, 3], "percent_imaginary": 3.9}, "mean_frequency_cm-1": null, "zero_point_energy_meV_per_atom": null, "vibrational_entropy_J_per_K_mol_atoms": null, "isochoric_heat_capacity_J_per_K_mol_atoms": null}, "ground_state": {"method": "r²SCAN+rVV10", "program": "our DFT code", "energy_above_hull_meV_per_atom": 14, "magnetic_order": "none"}, "notes_on_the_results": {"notes": ["There are imaginary modes at 4 of the 4 wavevectors that were calculated. The lowest calculated mode is 29i cm⁻¹ at A. It has 100% of its kinetic energy on Br. Br moves furthest. So the crystal would distort at 0 K, unless zero-point motion prevents it. Heat can make such a structure stable, which harmonic phonons can't show.", "The optical frequencies at Γ are without the shift of the longitudinal modes, which takes none above the highest.", "The sums over the modes don't count as values, since they need every mode to be real. With every imaginary mode, which is 3.9% of all, taken as a real one of the same size, the sums over the zone give a mean frequency of 76 cm⁻¹, a zero-point energy of 14.2 meV per atom, and at 298 K an entropy of 56.8 and a heat capacity of 24.5 J/(K·mol of atoms). The lowest gap in the spectrum runs from 110 to 129 cm⁻¹.", "The remaining notes are on the crystal's structure and ground state.", "The crystal lies 14 meV per atom above another structure of this formula, one from the Materials Project in space group P2_1/c."]}, "run_times": {"this_property": ["Our DFT code, r²SCAN+rVV10 single point (14 atoms, 4×4×4 k-mesh): 27 s on 4 vCPUs (AMD EPYC).", "Our DFT code, r²SCAN+rVV10 single point, 47 runs: from 8 s (14 atoms, 4×4×4 k-mesh) to 42 s (28 atoms, 32 k-points) on 16 vCPUs (AMD EPYC), summing to 17 min.", "Our DFT code, r²SCAN DFPT permittivity and Born charges with their ground state (14 atoms, 36 k-points, further k-points of its own for the field's response): 12 s on 16 vCPUs (AMD EPYC).", "phonopy, phonon spectrum and thermal properties from given force constants (14 atoms): 3 s on 4 vCPUs (AMD EPYC).", "phonopy, phonon density of states from given force constants (14 atoms): 3 s on 4 vCPUs (AMD EPYC).", "phonopy, phonon dispersion from given force constants (14 atoms): 2 s on 4 vCPUs (AMD EPYC).", "Together these used 4.7 vCPU-hours."]}}